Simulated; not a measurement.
{"formula": "Y2Ni5Zn5", "space_group": "Pmmm", "property": "optical response and colour of a metal", "method": {"name": "r²SCAN", "program": "dft", "known_error": "In our tests on 21 metals, its reflectance near 633 nm missed the measured one by 4 percentage points in the median, but by 19 to 28 in copper, TiN and AuAl₂, and in an earlier test by 38 in VN."}, "notes": ["The spectrum is that of independent particles, without local fields or spin–orbit coupling. The free electrons' damping isn't calculated, but taken as 0.1 eV. The transitions between bands are smeared by 0.1 eV, and their lifetimes, which would smooth peaks and dips, are left out.", "A reflectance is a flat surface's at normal incidence, and the colour is that of its mirror reflection in daylight. They and ε are means over polarisations. The film is free-standing and has that mean ε, and the sunlight is AM1.5G. The sphere is far smaller than the wavelength, and a value for a range is a mean over photon energy. The dip is the lowest clear local minimum from 390 to 750 nm, and its place is only rough.", "The lowest plasmon is taken as the first energy at which ε₁ rises through zero with an ε₂ under 2, or under 5 if that zero is sharp. The strongest peak of energy loss can lie far higher. Over 8 eV ε₁ often grazes zero, so the plasmon can be many eV wide, and another zero could have counted. Its energy hasn't been tested against measurement."], "structure": {"cell": {"a": 3.903, "b": 5.121, "c": 8.831}, "sites": [["Y", "1a", 0, 0, 0], ["Y", "1g", 0, 0.5, 0.5], ["Ni", "1d", 0.5, 0, 0.5], ["Ni", "4v", 0.5, 0.2473, 0.2517], ["Zn", "1f", 0.5, 0.5, 0], ["Zn", "2q", 0, 0, 0.3335], ["Zn", "2r", 0, 0.5, 0.1764]], "relaxed_in": "r²SCAN", "starting_structure": "a calculated one from the Alexandria database"}, "values": {"unscreened_plasma_energy_of_free_electrons_eV": 4.73, "least_unscreened_plasma_energy_over_polarisations_eV": 3.27, "polarisation_of_plasmon_and_onset": "along a", "lowest_plasmon_eV": 13.06, "interband_onset_eV": null, "reflectance_percent": {"450 nm": 47, "550 nm": 52, "633 nm": 59, "650 nm": 61}, "permittivity_at_633_nm": {"ε1": -6.6, "ε2": 12}, "dip_in_reflectance": {"wavelength_nm": 440, "reflectance_percent": 47}, "interband_ε2": {"0.5 eV": 83, "0.75 eV": 47, "1 eV": 35, "1.25 eV": 25, "1.5 eV": 18, "2 eV": 11, "3 eV": 13, "5 eV": 5.6}, "plasmonic_quality_−ε1/ε2_at_633_nm": 0.56, "colour_CIELAB": {"L*": 78, "a*": 4, "b*": 5, "C*": 6}, "sunlight_absorbed_by_an_opaque_piece_percent": 35, "daylight_through_a_10_nm_film_percent": 36, "width_of_hyperbolic_range_eV": 0.0, "absorption_of_a_small_sphere_in_water_um2_per_um3": {"400 to 700 nm": 20, "700 to 1350 nm": 4.6}, "mean_interband_ε2_from_800_to_2500_nm": 38}, "ground_state": {"method": "r²SCAN", "program": "dft", "energy_above_hull_meV_per_atom": 36, "magnetic_order": "none"}, "notes_on_the_results": {"notes": ["The free electrons' plasma energy is 4.73 eV (6.7 along a, 3.3 along b and 3.5 along c). The plasmon is given for light polarised along a, where the crystal conducts best. That polarisation's ε₁ first rises through zero at 6.80 eV, but with an ε₂ of 3.0 that is too damped to count as a plasmon. With such a loss a zero counts only if its width is under a fifth of its energy, and this one's width is 2.63 eV. The lowest zero that is sharp, or has little loss, is the plasmon at 13.06 eV.", "For light polarised along a, the ε₂ of the transitions between bands is already over 1 at 0.3 eV, the lowest energy that is looked at, so no onset is given. A clear window, in which it stays under 1 just above the plasmon, is looked for only where the plasmon lies under 5 eV.", "At 633 nm, by axis, ε is −12 + 10i along a, −5.1 + 13i along b and −3.1 + 12i along c. Depending on the polarisation, it reflects 71% along a, 56% along b and 52% along c, a contrast of 19 points.", "The absorption of a small sphere of it in water has no strong, clear peak between 0.5 and 5 eV, but rises to 87 μm² per μm³ by 5 eV. The sphere's plasmon needs ε₁ near −3.5 and a small ε₂.", "From 2.26 eV to 2.89 eV, ε₁ is negative for one polarisation and positive for another, and that is the widest of several such stretches. But to count as hyperbolic it has to be larger in size than ε₂ in both, and no such range is 0.05 eV wide. Within that stretch it comes nearest at 2.56 eV, where ε is −4.6 + 8.6i along a, 1.7 + 12i along b and 0.91 + 13i along c.", "The remaining notes are on the crystal's structure and ground state.", "Another structure of this formula, one built by analogy with a form of Dy₂Ni₅Zn₅, in space group Pmmm too but with its atoms arranged differently, lies 35 meV per atom below the crystal."]}, "run_times": {"this_property": ["r²SCAN single point with independent-particle optics (12 atoms, 336 k-points, 168-point k-mesh for the optics, 180 bands, k·p interpolation between the k-points): 4.2 min on 4 vCPUs (Intel Xeon)."]}}